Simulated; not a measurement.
{"formula": "Ga3AlO6", "space_group": "P-1", "property": "refractive index and optical absorption", "method": {"name": "r²SCAN by independent particles, moved to HSE06's gap, without excitons, local fields, phonons or spin–orbit coupling", "program": "dft", "known_error": "In our tests on 54 crystals with direct gaps over 1.2 eV, it missed the refractive index measured below the gap by 3% on average, while Abbe numbers were about a quarter too high, and absorption near the edge was often only half the measured."}, "notes": ["The remaining notes are on the crystal's structure and ground state.", "The gap in r²SCAN is typically 20 to 30% too narrow, by our tests."], "structure": {"cell": {"a": 6.001, "b": 6.244, "c": 6.498, "alpha": 71.31, "beta": 62.51, "gamma": 76.06}, "sites": [["Ga", "2i", 0.0764, 0.3186, 0.1892], ["Ga", "2i", 0.1054, 0.1787, 0.7049], ["Ga", "2i", 0.401, 0.8149, 0.2957], ["Al", "2i", 0.4206, 0.6808, 0.8207], ["O", "2i", 0.0618, 0.6551, 0.0613], ["O", "2i", 0.1294, 0.9929, 0.248], ["O", "2i", 0.2335, 0.3286, 0.3884], ["O", "2i", 0.2851, 0.6709, 0.6145], ["O", "2i", 0.3706, 0.998, 0.7633], ["O", "2i", 0.4497, 0.352, 0.9365]], "relaxed_in": "r²SCAN", "starting_structure": "an ordered model of a disordered alloy, made by putting other elements into a structure from the Materials Project or the Crystallography Open Database and relaxing it with the learned potential PET-OMat"}, "values": {"refractive_index_at_long_wavelengths": 1.82, "electronic_permittivity": 3.3, "refractive_index_at_589_nm": 1.84, "refractive_index_at_589_nm_by_polarisation": {"at 18° from b": 1.83, "at 15° from c": 1.85, "at 42° from a": 1.85}, "birefringence_at_long_wavelengths": 0.018, "birefringence_at_589_nm": 0.016, "abbe_number": 50, "onset_of_direct_absorption_at_1_per_μm_eV": 4.73, "onset_above_band_gap_eV": 0.1, "onset_of_direct_absorption_at_10_per_μm_eV": 5.76, "direct_absorption_at_589_nm_per_μm": 0, "efficiency_of_an_ideal_solar_cell_0.5_μm_thick_by_direct_absorption_percent": 0.0}, "ground_state": {"method": "r²SCAN", "program": "dft", "energy_above_hull_meV_per_atom": 3, "magnetic_order": "none"}, "notes_on_the_results": {"notes": ["Every transition is moved up by 1.14 eV, which makes the least direct gap 4.66 eV, as in HSE06. The band gap in HSE06 is 4.63 eV, and without phonons nothing is absorbed between the two.", "The transition across r²SCAN's least direct gap, at Γ, is allowed: its Kane energy 2|p|²/m is 2.50 eV, as a mean over polarisations.", "Some polarisation reaches 1 per μm at 4.67 eV, and at 5.38 eV all of them do, a spread of 0.71 eV. The first polarisation lies at 29° from c and the last along a, 90° apart.", "Up to 12 eV, the mean ε₂, smoothed, has a peak of 2.7 at 9.5 eV.", "The onsets share the error of HSE06's gap. In our tests on crystals other than halides to which it gave 4 to 6 eV, HSE06 missed 14 measured band gaps by 0.4 eV on average, nearly always too narrow, and 28 edges of absorption by as much, either way."]}, "run_times": {"this_property": ["HSE06 single point with band energies (20 atoms, 3×3×3 k-mesh, bands at 9 k-points): 18 s on 16 vCPUs (AMD EPYC).", "r²SCAN single point with independent-particle optics, 2 runs (20 atoms, 100 k-points): 8 s (1 k-point for the optics, 31 empty bands) and 2.3 min (50 empty bands) on 16 vCPUs (AMD EPYC).", "Together these used 43 vCPU-minutes."]}}